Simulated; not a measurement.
{"formula": "AgMg2WO6", "space_group": "P2_1/c", "property": "orbital make-up of the electronic states", "method": {"name": "r²SCAN, with Löwdin's projections of the states", "program": "our DFT code", "known_error": "In our tests on 61 crystals, our DFT code and VASP agreed within 0.05 eV on a centre and 1 point on a share nine times in ten, but another choice of orbitals often changes a share by 10 to 60% of itself, and typically moves a centre by 0.1 eV, or by 0.3 for an early metal's d and 0.7 for a metal's p."}, "notes": ["Our DFT code projects the states on free atoms' orbitals, made orthogonal by Löwdin's method, and our own script averages over energy, so counts and shares are approximate.", "A shell's centre is the mean energy of the middle 80% of its filled states, over all its element's atoms, and its marks are the means around their 10% and 90% points. Its count includes its share of the bonds, so a formally empty shell has one too.", "What a shell has below the lowest energy that is counted, as in the 2s bands of N, O and F, is left out, so its count can be short.", "Energies are from the valence-band top, and states are counted down to −12 eV. A shell may have gaps between its marks, so its centre is a mean and needn't be a level. Weight in a distant band can pull a mark far out, and the centre too.", "The shares of the highest filled and the lowest empty state are means over any states that are degenerate with them. Those within 0.3 eV can differ, since a flatter band nearby can outweigh that state.", "The rest of the states lies in shells that aren't named, such as most elements' outer s, or in no orbital, as between the atoms. Most metals' empty p shells aren't projected on, so their neighbours' counts and shares take in part of that weight.", "These states are calculated without spin–orbit coupling, which would split W 5d.", "The remaining notes are on the crystal's structure and ground state.", "r²SCAN can choose the wrong magnetic order, or give one to a crystal that really has none."], "caution": "The crystal's structure or ground state is in some doubt; see the notes after the results.", "structure": {"cell": {"a": 5.133, "b": 5.313, "c": 9.688, "beta": 121.1}, "sites": [["Ag", "2a", 0, 0, 0], ["Mg", "4e", 0.2109, 0.0276, 0.713], ["W", "2d", 0.5, 0, 0.5], ["O", "4e", 0.1547, 0.1683, 0.4744], ["O", "4e", 0.2132, 0.729, 0.3731], ["O", "4e", 0.4516, 0.1505, 0.3093]], "relaxed_in": "r²SCAN", "starting_structure": "a calculated one from the Materials Project"}, "values": {"filled_shells": {"Ag 4d": {"electrons_per_atom": 9.4, "centre_eV": -3.2, "lower_mark_eV": -5.5, "upper_mark_eV": -1.2}, "W 5d": {"electrons_per_atom": 3.0, "centre_eV": -4.96, "lower_mark_eV": -6.4, "upper_mark_eV": -2.6}, "O 2p": {"electrons_per_atom": 5.1, "centre_eV": -3.01, "lower_mark_eV": -5.7, "upper_mark_eV": -1.0}}, "shares_within_0.3_eV_of_the_valence_band_top_percent": {"O 2p": 63, "Ag 4d": 29, "W 5d": 3, "the rest": 5}, "shares_within_0.3_eV_of_the_conduction_band_bottom_percent": {"O 2p": 50, "Ag 4d": 38, "W 5d": 5, "the rest": 7}, "shares_of_the_highest_filled_state_percent": {"O 2p": 64, "Ag 4d": 29, "W 5d": 2, "the rest": 5}, "shares_of_the_lowest_empty_state_percent": {"O 2p": 46, "Ag 4d": 38, "W 5d": 8, "the rest": 8}}, "ground_state": {"method": "r²SCAN", "program": "our DFT code", "energy_above_hull_meV_per_atom": 111, "magnetic_order": "antiferromagnetic"}, "notes_on_the_results": {"notes": ["The remaining notes are on the crystal's structure and ground state.", "Another structure of this formula, one from the Materials Project in space group P1, lies 14 meV per atom below the crystal.", "Without a U, the gap in r²SCAN of a compound with moments on an open d shell can be several times too narrow."]}, "run_times": {"this_property": ["Our DFT code, r²SCAN single point with density of states (40 atoms, 96 k-points, 539-point k-mesh for the density of states, spin-polarised): 7.0 min on 16 vCPUs (Intel Xeon)."]}}